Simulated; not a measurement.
{"formula": "LaAuSb2", "space_group": "P4/nmm", "property": "relaxed structure and ground state", "method": {"name": "r²SCAN", "program": "dft", "spin_orbit_shift_from": {"band gap": "r²SCAN+SOC", "formation energy": "r²SCAN+SOC"}, "in_general": "The crystal is relaxed with density functional theory in a plane-wave PAW code, using r²SCAN, a meta-GGA functional, with spin. DFT starts from a learned potential's guess (PET-MAD or PET-OMat) where that lies near the starting structure, and from the starting structure too where the guess goes far. A few collinear magnetic orders are tried wherever a moment survives, and the relaxation keeps the starting symmetry unless such an order lowers it. All this is at 0 K, for perfectly ordered crystals, without zero-point energy, spin–orbit coupling, a Hubbard U or long-range dispersion forces."}, "structure": {"origin_choice": 2, "cell": {"a": 4.454, "c": 10.689}, "sites": [["La", "2c", 0.25, 0.25, 0.255], ["Au", "2a", 0.75, 0.25, 0], ["Sb", "2b", 0.75, 0.25, 0.5], ["Sb", "2c", 0.25, 0.25, 0.8331]], "relaxed_in": "r²SCAN", "starting_structure": "a measured one from the Crystallography Open Database", "before_relaxation": {"space_group": "P4/nmm", "origin_choice": 2, "cell": {"a": 4.436, "c": 10.432}, "sites": [["La", "2c", 0.25, 0.25, 0.2468], ["Au", "2a", 0.75, 0.25, 0], ["Sb", "2b", 0.75, 0.25, 0.5], ["Sb", "2c", 0.25, 0.25, 0.8306]]}}, "values": {"volume_Å3_per_atom": 26.51, "density_g_per_cm3": 9.07, "formation_energy_eV_per_atom": -0.866, "cohesive_energy_eV_per_atom": 3.98, "band_gap_eV": 0.0, "formation_energy_with_spin_orbit_eV_per_atom": -0.868, "band_gap_with_spin_orbit_eV": 0.0, "magnetic_order": "none"}, "measured": ["Measured at an unlisted temperature: a = 4.436 Å and c = 10.432 Å (Journal of Alloys and Compounds 245, 5, 1996; COD 1510213). The relaxed volume is 3.3% larger. In the measured cell, the relaxed fractional coordinates put every atom within 0.09 Å of its measured place."], "notes_on_the_results": {"notes": ["Relaxed LaAuSb₂: space group P4/nmm, 8 atoms in the primitive cell, 26.51 Å³ per atom, 9.07 g/cm³", "Neighbours: La has 8 Sb (4 at 3.29 and 4 at 3.44 Å) and 4 Au at 3.52 Å [distorted cuboctahedron]. Au has 4 Sb at 2.85 Å, 4 Au at 3.15 Å and 4 La at 3.52 Å. Sb1 has 4 Sb at 3.15 Å and 4 La at 3.44 Å. Sb2 has 4 Au at 2.85 Å and 4 La at 3.29 Å.", "Formation energy: −0.866 eV per atom, from double hcp La (space group P6_3/mmc), fcc Au (space group Fm-3m) and rhombohedral Sb (space group R-3m).", "Magnetism: no moments. No lower state came from starting with parallel spins.", "Band gap (r²SCAN): none, so it is a metal. Its electrons could fill whole bands, but these overlap the next by at least 0.99 eV. The density of states at the Fermi level, averaged over about 0.1 eV, is 0.24 per eV per atom.", "In r²SCAN it is a metal with spin–orbit coupling and without it. The coupling hardly changes the density of states at the Fermi level.", "In r²SCAN the coupling lowers the formation energy by 0.002 eV per atom, to −0.868."]}, "run_times": {"this_calculation": ["r²SCAN single point, 5 runs (8 atoms): from 6 s (144 k-points, light settings) to 21 s (432 k-points) on 4 vCPUs, summing to 60 s.", "r²SCAN relaxation (8 atoms, 192 k-points, 6 steps): 27 s on 4 vCPUs (Intel Xeon).", "r²SCAN relaxation (8 atoms, 432 k-points, 4 steps): 7 s on 16 vCPUs (AMD EPYC).", "r²SCAN single point with band energies (8 atoms, 200 k-points, bands at 121 k-points): 8 s on 16 vCPUs (AMD EPYC).", "r²SCAN single point with density of states (8 atoms, 147 k-points, 1,176-point k-mesh for the density of states): 28 s on 4 vCPUs (Intel Xeon).", "r²SCAN+SOC single point with density of states (8 atoms, 147 k-points, 1,176-point k-mesh for the density of states): 18 s on 16 vCPUs (AMD EPYC).", "Together these used 16 vCPU-minutes."]}}